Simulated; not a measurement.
{"formula": "RbAt", "space_group": "Fm-3m", "property": "effective masses", "method": {"name": "r²SCAN+rVV10 without spin–orbit coupling or phonons, as the bare bands' conductivity masses, averaged over each edge's carriers at 300 K", "program": "The DFT code and BoltzTraP2 26.3.1", "known_error": "Without spin–orbit coupling, masses in compounds of Tl, Pb, Bi, Po or At can be far off, and in our tests on two lead chalcogenides were about four times the measured ones or more."}, "notes": ["The distance to the next band is the least at one k-point, among the states within 0.1 eV of the edge.", "Spin–orbit coupling on its heavy atoms can change the masses markedly.", "Spin–orbit coupling splits a degenerate valence top, and in our tests on nine cubic crystals made the holes' density-of-states mass 1.8 times lighter.", "The remaining notes are on the crystal's structure and ground state.", "Nearly all the compounds of At from which the hull is built are copies of like elements' compounds, so a missing competing phase is likelier than usual.", "Spin–orbit coupling, left out unless a result names it, is strong in At. In our r²SCAN tests it raised four astatides' formation energies by 0.2 eV per At atom, lowered KAtF₄'s by as much, and narrowed the astatides' gaps by up to 0.9 eV.", "The gap in r²SCAN+rVV10 is typically 20 to 30% too narrow, by our tests.", "With spin–orbit coupling a gap in r²SCAN+rVV10 is usually too narrow, so it needn't be nearer the real one than the gap without."], "structure": {"cell": {"a": 7.469}, "sites": [["Rb", "4a", 0, 0, 0], ["At", "4b", 0.5, 0.5, 0.5]], "relaxed_in": "r²SCAN+rVV10", "starting_structure": "a guess, made by putting other elements into another crystal's structure, with its cell estimated from like compounds, by learned potentials and a fit to DFT's volumes"}, "values": {"electron_mass_mₑ": 0.29, "electron_density_of_states_mass_mₑ": 0.28, "effective_density_of_conduction_states_at_300_K_per_cm3": 3.8e+18, "conduction_bottom_at": "Γ", "distance_to_the_next_conduction_band_eV": 2.64, "hole_mass_mₑ": 2.2, "hole_density_of_states_mass_mₑ": 4.0, "effective_density_of_valence_states_at_300_K_per_cm3": 2e+20, "valence_top_at": "Γ", "distance_to_the_next_valence_band_eV": 0.0}, "ground_state": {"method": "r²SCAN+rVV10", "program": "dft", "energy_above_hull_meV_per_atom": 0, "magnetic_order": "none"}, "notes_on_the_results": {"notes": ["Three bands meet at the valence top, to within 5 meV."]}, "run_times": {"this_property": ["r²SCAN+rVV10 single point with band energies, 6 runs (2 atoms, 5×5×5 k-mesh): from 4 s (bands at 27 k-points) to 11 s (bands at 320 k-points) on 4 vCPUs (Intel Xeon), summing to 46 s.", "BoltzTraP2, band interpolation and Boltzmann transport (2 atoms, 4 bands, 125 irreducible k-points): 10 s on 4 vCPUs (Intel Xeon).", "Together these used 3.7 vCPU-minutes."]}}